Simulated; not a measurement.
{"formula": "Na2[B(OH)4]Cl", "space_group": "P4/nmm", "property": "elastic stiffness", "method": {"name": "r²SCAN, from the stresses under strains of about 1% with the atoms relaxed, at 0 K", "program": "dft", "known_error": "In our tests of r²SCAN on semiconductors and insulators without moments, the bulk modulus was typically 6% from the measured one (167 crystals), and the shear modulus 4%, mostly too high (57)."}, "notes": ["The constants are the independent ones, in Voigt's notation, with x along a and y in the plane of a and b.", "The first three moduli are a polycrystal's, as Hill's means of Reuss's and Voigt's bounds, and they give the sound speeds and the Debye temperature. The hydrostatic bulk modulus is a single crystal's, in the limit of zero pressure. The minimum conductivity is Cahill's estimate of what vibrations alone would carry in the same solid fully disordered, at high temperature, and isn't the crystal's.", "An elastically stable crystal can still have unstable vibrations.", "The remaining notes are on the crystal's structure and ground state.", "The gap in r²SCAN is typically 20 to 30% too narrow, by our tests."], "values": {"bulk_modulus_GPa": 37.1, "shear_modulus_GPa": 22.6, "young_modulus_GPa": 56.4, "poisson_ratio": 0.25, "elastically_stable": true, "elastic_constants_GPa": {"C11": 64.3, "C12": 20.7, "C13": 24.9, "C33": 64.1, "C44": 26.7, "C66": 20.2}, "density_g_per_cm3": 2.13, "hydrostatic_bulk_modulus_GPa": 37.1, "bulk_modulus_bounds_GPa": [37.1, 37.1], "shear_modulus_bounds_GPa": [22.4, 22.9], "universal_anisotropy_index": 0.11, "bulk_over_shear_modulus": 1.64, "young_moduli_along_x_y_z_GPa": [52.4, 52.4, 49.5], "linear_compressibilities_along_x_y_z_per_TPa": [9.31, 9.31, 8.36], "longitudinal_sound_speed_km_per_s": 5.62, "transverse_sound_speed_km_per_s": 3.26, "mean_sound_speed_km_per_s": 3.62, "debye_temperature_K": 493, "minimum_lattice_thermal_conductivity_W_per_m_K": 1.4}, "measured": ["Measured: density 2.08 g/cm³ (teepleite, from X-ray cell).", "Measured: density 2.08 g/cm³ (teepleite)."], "structure": {"origin_choice": 2, "cell": {"a": 7.222, "c": 4.799}, "sites": [["Na", "4d", 0, 0, 0], ["H", "8i", 0.25, 0.0195, 0.4348], ["B", "2b", 0.75, 0.25, 0.5], ["O", "8i", 0.25, 0.5871, 0.3125], ["Cl", "2c", 0.25, 0.25, 0.7627]], "relaxed_in": "r²SCAN", "starting_structure": "a measured one from the Crystallography Open Database"}, "ground_state": {"method": "r²SCAN", "program": "dft", "energy_above_hull_meV_per_atom": 0, "magnetic_order": "none"}, "run_times": {"this_property": ["r²SCAN relaxation in a fixed cell for the elastic constants, 5 runs (24 atoms, 72 k-points): from 5 s (1 step) to 17 s (5 steps) on 16 vCPUs (AMD EPYC), summing to 51 s."]}}